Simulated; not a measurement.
{"formula": "CaAlGe", "space_group": "P-6m2", "property": "electric field gradients and quadrupole couplings", "method": {"name": "r²SCAN", "program": "dft", "known_error": "In our tests on 74 crystals, 83 quadrupole couplings of various elements lay typically 10% from the measured ones, and within 25% four times in five, though small ones can be far off."}, "notes": ["The gradients are for atoms at rest. Vzz is the tensor's principal value of largest size. A coupling is the size of eQVzz/h, for the isotope's tabulated quadrupole moment Q (Stone, IAEA, INDC(NDS)-0833, 2021). A site's number counts its element's sites in the structure's order."], "caution": "The crystal's structure or ground state is in some doubt; see the notes after the results.", "structure": {"cell": {"a": 4.227, "c": 21.972}, "sites": [["Ca", "1a", 0, 0, 0], ["Ca", "2g", 0, 0, 0.1982], ["Ca", "2g", 0, 0, 0.4014], ["Al", "1d", "1/3", "2/3", 0.5], ["Al", "2h", "1/3", "2/3", 0.3127], ["Al", "2i", "2/3", "1/3", 0.082], ["Ge", "1f", "2/3", "1/3", 0.5], ["Ge", "2h", "1/3", "2/3", 0.1083], ["Ge", "2i", "2/3", "1/3", 0.2884]], "relaxed_in": "r²SCAN", "starting_structure": "a guess, made by putting other elements into another crystal's structure, and relaxing or resizing it with learned potentials"}, "values": {"sites": {"Ca1": {"Vzz_1e21_V_per_m2": 1.69, "asymmetry": 0.0, "isotope": "43Ca", "quadrupole_coupling_size_MHz": 1.67, "highest_NQR_line_MHz": 0.358}, "Ca2": {"Vzz_1e21_V_per_m2": 0.35, "asymmetry": 0.0, "isotope": "43Ca", "quadrupole_coupling_size_MHz": 0.348, "highest_NQR_line_MHz": 0.075}, "Ca3": {"Vzz_1e21_V_per_m2": 1.35, "asymmetry": 0.0, "isotope": "43Ca", "quadrupole_coupling_size_MHz": 1.33, "highest_NQR_line_MHz": 0.285}, "Al1": {"Vzz_1e21_V_per_m2": 1.61, "asymmetry": 0.0, "Vzz_axis": "along c", "isotope": "27Al", "quadrupole_coupling_size_MHz": 5.69, "highest_NQR_line_MHz": 1.71}, "Al2": {"Vzz_1e21_V_per_m2": 0.43, "asymmetry": 0.0, "Vzz_axis": "along c", "isotope": "27Al", "quadrupole_coupling_size_MHz": 1.54, "highest_NQR_line_MHz": 0.462}, "Al3": {"Vzz_1e21_V_per_m2": 1.26, "asymmetry": 0.0, "Vzz_axis": "along c", "isotope": "27Al", "quadrupole_coupling_size_MHz": 4.46, "highest_NQR_line_MHz": 1.34}, "Ge1": {"Vzz_1e21_V_per_m2": -1.46, "asymmetry": 0.0, "isotope": "73Ge", "quadrupole_coupling_size_MHz": 6.91, "highest_NQR_line_MHz": 1.15}, "Ge2": {"Vzz_1e21_V_per_m2": -1.34, "asymmetry": 0.0, "isotope": "73Ge", "quadrupole_coupling_size_MHz": 6.37, "highest_NQR_line_MHz": 1.06}, "Ge3": {"Vzz_1e21_V_per_m2": 1.14, "asymmetry": 0.0, "isotope": "73Ge", "quadrupole_coupling_size_MHz": 5.39, "highest_NQR_line_MHz": 0.898}}}, "ground_state": {"method": "r²SCAN", "program": "dft", "energy_above_hull_meV_per_atom": 26, "magnetic_order": "none"}, "notes_on_the_results": {"notes": ["By Löwdin's projections, Al1's p orbital along the axis of Vzz holds 0.82 electrons, and the two across it 0.70 each on average; Al2's p orbital along the axis of Vzz holds 0.85 electrons, and the two across it 0.68 each on average; Al3's p orbital along the axis of Vzz holds 0.77 electrons, and the two across it 0.69 each on average. These counts move charge from anions to cations, so they compare only between sites with like neighbours, and to about 0.03 electron. In our tests an imbalance of under 0.2 electron followed the gradient poorly.", "At Ca1, Ca2, Ca3, Ge1, Ge2 and Ge3, a coarser mesh of k-points may change the gradient by up to a quarter, or by 0.04 × 10²¹ V/m² where it is small.", "The remaining notes are on the crystal's structure and ground state.", "Another structure of this formula, one built by analogy with a form of CaGaGe, in space group P6_3/mmc, lies 7 meV per atom below the crystal."]}, "run_times": {"this_property": ["r²SCAN single point with electric field gradients, 2 runs (15 atoms): 12 s (675 k-points) and 12 s (432 k-points) on 16 vCPUs.", "r²SCAN single point (15 atoms, 432 k-points): 10 s on 16 vCPUs (AMD EPYC).", "Together these used 9.1 vCPU-minutes."]}}